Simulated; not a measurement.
{"formula": "BN", "space_group": "P6_3mc", "property": "band gap under pressure", "method": {"name": "r²SCAN, from cells of slightly less and more volume with the shape and atoms relaxed, at 0 K", "program": "dft", "known_error": "In our tests of r²SCAN on nine mostly stiff crystals without moments, the gap's dE/d ln V was on average 1.0 eV from the measured one and its dE/dP 7 meV per GPa, though a soft crystal's error per GPa can be many times that."}, "notes": ["The remaining notes are on the crystal's structure and ground state.", "The gap in r²SCAN is typically 20 to 30% too narrow, by our tests."], "structure": {"cell": {"a": 2.544, "c": 4.208}, "sites": [["B", "2b", "1/3", "2/3", 0], ["N", "2b", "1/3", "2/3", 0.3746]], "relaxed_in": "r²SCAN", "starting_structure": "a calculated one from the Materials Project"}, "values": {"gap_slope_with_pressure_meV_per_GPa": -4.7, "gap_slope_with_log_volume_eV": 1.83, "least_direct_gap_slope_with_log_volume_eV": -5.23, "hydrostatic_bulk_modulus_GPa": 392}, "measured": ["Measured: bulk modulus 375 GPa (wurtzite).", "Measured: bulk modulus 400 GPa (wurtzite, 300 K).", "Measured on BN (P63/mmc): pressure slope of the gap -36 meV/GPa (for the indirect gap, from the optical absorption edge)."], "ground_state": {"method": "r²SCAN", "program": "dft", "energy_above_hull_meV_per_atom": 78, "band_gap_eV": 5.75, "magnetic_order": "none"}, "notes_on_the_results": {"notes": ["With 2% less and more volume (steps of 0.02 in ln V), and the shape and atoms relaxed, the pressure changes by +8.12 and −7.55 GPa, which is a bulk modulus of 392 GPa. Each 1% of volume changes a by 0.33% and c by 0.33%.", "The r²SCAN gap changes by −37 meV when squeezed and by +36 meV when stretched, so dE/d ln V is 1.83 eV and dE/dP is −4.7 meV per GPa.", "The least direct gap changes by +104 meV when squeezed and by −105 meV when stretched, so its dE/d ln V is −5.23 eV and its dE/dP is 13.3 meV per GPa.", "The remaining notes are on the crystal's structure and ground state.", "The crystal lies 78 meV per atom above another structure of this formula, a measured one (COD 9008997) in space group P6_3/mmc, whose strongest bonds, judged by their lengths, form layers."]}, "run_times": {"this_property": ["r²SCAN relaxation in a fixed cell, 5 runs (4 atoms, 2,025 k-points): from 5 s (1 step) to 6 s (3 steps) on 4 vCPUs (AMD EPYC), summing to 28 s.", "r²SCAN single point with band energies, 3 runs (4 atoms, 486 k-points): from 3 s (bands at 92 k-points) to 4 s (bands at 90 k-points) on 4 vCPUs (AMD EPYC), summing to 11 s.", "Together these used 2.6 vCPU-minutes."]}}